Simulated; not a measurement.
{"material": "amorphous CaO on GaN", "family": "amorphous insulators on GaN and silicon carbide", "design": {"channel": "GaN", "host": "Ca", "guest": null, "share": 0.5, "nitrogen": 0}, "what": "one periodic stack of partly crystallised CaO and GaN(0001), with two interfaces", "formula": "Ca59Ga120H18N120O68", "method": "Quenched from the melt with the learned potential PET-MAD, and partly relaxed in r²SCAN with the channel's inner planes held. The barriers use this stack's line-up, HSE06 edges for the channel, and dielectric-dependent PBE0 edges for the vibrating glass. The channel is two mirrored halves, whose backs are capped with hydrogen and face each other across a gap.", "check_against_measurements": {"summary": "Barriers for holes were compared with 18 photoemission values from three groups, mostly of simple oxides on GaN. A change of insulator within one group's values was 0.63 eV off, against 1.03 eV for predicting no change, but among the metal oxides alone it was hardly better than predicting no change. Barriers for electrons failed the same check (1.6 eV off, no better than no change), and oxynitrides, the interface's own dipole and the other properties are unchecked.", "properties": {"barrier for holes": {"bar": "missed, with an error in a change of 0.63 eV, where 0.5 was allowed and predicting no change gives 1.03", "least_change_taken_as_resolved": "0.65 eV"}}, "failed": {"barrier for electrons": "an error in a change of 1.63 eV, against a bar of 0.50 and 1.60 for predicting no change"}}, "known_limit": "Against 12 measured cases on GaN and SiC, ten of this method's conduction edges were within about 0.8 eV, as often high as low. MgO's was about 3 eV too low, and that of an oxide of Al and Ti 1.5 eV too high. So a change in the barrier for electrons between insulators was no better than predicting none.", "caveats": ["By our own rule, a cell is partly crystallised if its cations' strongest Bragg peak is over half a perfect crystal's. Glassy ones have 0.15 to 0.4 of it, and some lie between.", "The hybrid's gaps of these glasses can miss those of real films by about 2 eV either way. Silica's is 9.9 eV against a measured 8.9 (Afanas'ev and Stesmans, 2000), and MgO's barriers on GaN are 2.3 eV for holes and 0.1 for electrons, against a measured 1.2 and 2.8 (Supardan and colleagues, 2019)."], "caution": "Some of these results are doubtful; see the notes after them.", "quench_ps": 13.8, "partly_crystallised": true, "strongest_bragg_peak_of_the_cations": 0.69, "barriers_ev": {"electrons": 0.078, "holes": 1.535}, "r2scan_gap_at_one_k_point_ev": 1.392, "largest_force_left_ev_angstrom": 0.025, "structure_from_learned_potential": {"lattice_angstrom": [[9.567, 5.524, 0.0], [-9.567, 5.524, 0.0], [0.0, 0.0, 58.228]], "sites_fractional": [["Ga", 0.0011, 0.5022, 0.4773], ["Ga", 0.1585, 0.8189, 0.4831], ["Ga", 0.0183, 0.0105, 0.483], ["Ga", 0.1614, 0.3473, 0.4829], ["Ga", 0.3567, 0.677, 0.4834], ["Ga", 0.3346, 0.1705, 0.4819], ["Ga", 0.4945, 0.4877, 0.4833], ["Ga", 0.6674, 0.8356, 0.4765], ["Ga", 0.4949, 0.0134, 0.4832], ["Ga", 0.6881, 0.345, 0.4829], ["Ga", 0.8292, 0.6852, 0.4832], ["Ga", 0.8221, 0.1501, 0.4834], ["N", 0.1775, 0.663, 0.4712], ["N", 0.3216, 0.9938, 0.4711], ["N", 0.1721, 0.1834, 0.4707], ["N", 0.3365, 0.5033, 0.4713], ["N", 0.5067, 0.8491, 0.4703], ["N", 0.5118, 0.3327, 0.471], ["N", 0.6565, 0.6625, 0.4704], ["N", 0.8414, 0.9974, 0.4706], ["N", 0.669, 0.1698, 0.4712], ["N", 0.8418, 0.5194, 0.4708], ["N", 0.0024, 0.8366, 0.4711], ["N", 0.9865, 0.3266, 0.471], ["Ga", 0.1698, 0.6681, 0.4372], ["Ga", 0.3316, 0.9993, 0.4378], ["Ga", 0.1678, 0.1691, 0.4377], ["Ga", 0.3339, 0.5001, 0.4379], ["Ga", 0.4991, 0.8355, 0.4368], ["Ga", 0.5015, 0.333, 0.4378], ["Ga", 0.6651, 0.6641, 0.4368], ["Ga", 0.8364, 0.0014, 0.4369], ["Ga", 0.6668, 0.167, 0.4378], ["Ga", 0.8325, 0.5021, 0.437], ["Ga", 0.0006, 0.8339, 0.4378], ["Ga", 0.9985, 0.3308, 0.4371], ["N", 0.0, 0.5, 0.4263], ["N", 0.1667, 0.8333, 0.4263], ["N", 0.0, 0.0, 0.4263], ["N", 0.1667, 0.3333, 0.4263], ["N", 0.3333, 0.6667, 0.4263], ["N", 0.3333, 0.1667, 0.4263], ["N", 0.5, 0.5, 0.4263], ["N", 0.6667, 0.8333, 0.4263], ["N", 0.5, 0.0, 0.4263], ["N", 0.6667, 0.3333, 0.4263], ["N", 0.8333, 0.6667, 0.4263], ["N", 0.8333, 0.1667, 0.4263], ["Ga", 0.0, 0.5, 0.3926], ["Ga", 0.1667, 0.8333, 0.3926], ["Ga", 0.0, 0.0, 0.3926], ["Ga", 0.1667, 0.3333, 0.3926], ["Ga", 0.3333, 0.6667, 0.3926], ["Ga", 0.3333, 0.1667, 0.3926], ["Ga", 0.5, 0.5, 0.3926], ["Ga", 0.6667, 0.8333, 0.3926], ["Ga", 0.5, 0.0, 0.3926], ["Ga", 0.6667, 0.3333, 0.3926], ["Ga", 0.8333, 0.6667, 0.3926], ["Ga", 0.8333, 0.1667, 0.3926], ["N", 0.1667, 0.6667, 0.3817], ["N", 0.3333, 1.0, 0.3817], ["N", 0.1667, 0.1667, 0.3817], ["N", 0.3333, 0.5, 0.3817], ["N", 0.5, 0.8333, 0.3817], ["N", 0.5, 0.3333, 0.3817], ["N", 0.6667, 0.6667, 0.3817], ["N", 0.8333, 1.0, 0.3817], ["N", 0.6667, 0.1667, 0.3817], ["N", 0.8333, 0.5, 0.3817], ["N", 0.0, 0.8333, 0.3817], ["N", 1.0, 0.3333, 0.3817], ["Ga", 0.1667, 0.6667, 0.348], ["Ga", 0.3333, 1.0, 0.348], ["Ga", 0.1667, 0.1667, 0.348], ["Ga", 0.3333, 0.5, 0.348], ["Ga", 0.5, 0.8333, 0.348], ["Ga", 0.5, 0.3333, 0.348], ["Ga", 0.6667, 0.6667, 0.348], ["Ga", 0.8333, 1.0, 0.348], ["Ga", 0.6667, 0.1667, 0.348], ["Ga", 0.8333, 0.5, 0.348], ["Ga", 0.0, 0.8333, 0.348], ["Ga", 1.0, 0.3333, 0.348], ["N", 0.0, 0.5, 0.3371], ["N", 0.1667, 0.8333, 0.3371], ["N", 0.0, 0.0, 0.3371], ["N", 0.1667, 0.3333, 0.3371], ["N", 0.3333, 0.6667, 0.3371], ["N", 0.3333, 0.1667, 0.3371], ["N", 0.5, 0.5, 0.3371], ["N", 0.6667, 0.8333, 0.3371], ["N", 0.5, 0.0, 0.3371], ["N", 0.6667, 0.3333, 0.3371], ["N", 0.8333, 0.6667, 0.3371], ["N", 0.8333, 0.1667, 0.3371], ["Ga", 0.0, 0.5, 0.3034], ["Ga", 0.1667, 0.8333, 0.3034], ["Ga", 0.0, 0.0, 0.3034], ["Ga", 0.1667, 0.3333, 0.3034], ["Ga", 0.3333, 0.6667, 0.3034], ["Ga", 0.3333, 0.1667, 0.3034], ["Ga", 0.5, 0.5, 0.3034], ["Ga", 0.6667, 0.8333, 0.3034], ["Ga", 0.5, 0.0, 0.3034], ["Ga", 0.6667, 0.3333, 0.3034], ["Ga", 0.8333, 0.6667, 0.3034], ["Ga", 0.8333, 0.1667, 0.3034], ["N", 0.1667, 0.6667, 0.2924], ["N", 0.3333, 1.0, 0.2924], ["N", 0.1667, 0.1667, 0.2924], ["N", 0.3333, 0.5, 0.2924], ["N", 0.5, 0.8333, 0.2924], ["N", 0.5, 0.3333, 0.2924], ["N", 0.6667, 0.6667, 0.2924], ["N", 0.8333, 1.0, 0.2924], ["N", 0.6667, 0.1667, 0.2924], ["N", 0.8333, 0.5, 0.2924], ["N", 0.0, 0.8333, 0.2924], ["N", 1.0, 0.3333, 0.2924], ["H", 0.3333, 1.0, 0.2749], ["H", 0.1667, 0.1667, 0.2749], ["H", 0.3333, 0.5, 0.2749], ["H", 0.5, 0.8333, 0.2749], ["H", 0.6667, 0.6667, 0.2749], ["H", 0.6667, 0.1667, 0.2749], ["H", 0.8333, 0.5, 0.2749], ["H", 0.0, 0.8333, 0.2749], ["H", 1.0, 0.3333, 0.2749], ["Ga", 0.986, 0.4835, 0.9997], ["Ga", 0.1744, 0.8226, 0.0005], ["Ga", 0.9989, 0.9986, 0.0052], ["Ga", 0.1783, 0.3425, 0.998], ["Ga", 0.3218, 0.6812, 0.9999], ["Ga", 0.3257, 0.1577, 0.9986], ["Ga", 0.4991, 0.5022, 0.0046], ["Ga", 0.6502, 0.8148, 0.9987], ["Ga", 0.5081, 0.0053, 0.9986], ["Ga", 0.66, 0.3455, 0.999], ["Ga", 0.8491, 0.6701, 0.9995], ["Ga", 0.8347, 0.1641, 0.9963], ["N", 0.149, 0.6495, 0.0132], ["N", 0.3365, 0.9974, 0.0107], ["N", 0.1654, 0.1691, 0.0106], ["N", 0.3369, 0.5142, 0.0108], ["N", 0.4972, 0.835, 0.0111], ["N", 0.4872, 0.3286, 0.0115], ["N", 0.6741, 0.6634, 0.0111], ["N", 0.824, 0.9897, 0.0091], ["N", 0.673, 0.1774, 0.0093], ["N", 0.8293, 0.4985, 0.0117], ["N", 0.0122, 0.8385, 0.0117], ["N", 0.0021, 0.3236, 0.0101], ["Ga", 0.1642, 0.664, 0.0455], ["Ga", 0.3343, 0.9997, 0.0441], ["Ga", 0.1686, 0.1691, 0.0446], ["Ga", 0.3321, 0.5019, 0.0447], ["Ga", 0.4992, 0.8338, 0.0444], ["Ga", 0.499, 0.3314, 0.045], ["Ga", 0.6693, 0.6676, 0.0448], ["Ga", 0.8302, 0.9996, 0.0442], ["Ga", 0.6682, 0.1687, 0.0433], ["Ga", 0.8332, 0.4994, 0.0446], ["Ga", 0.0018, 0.8325, 0.0452], ["Ga", 0.0001, 0.3318, 0.0436], ["N", 0.0, 0.5, 0.0556], ["N", 0.1667, 0.8333, 0.0556], ["N", 0.0, 0.0, 0.0556], ["N", 0.1667, 0.3333, 0.0556], ["N", 0.3333, 0.6667, 0.0556], ["N", 0.3333, 0.1667, 0.0556], ["N", 0.5, 0.5, 0.0556], ["N", 0.6667, 0.8333, 0.0556], ["N", 0.5, 0.0, 0.0556], ["N", 0.6667, 0.3333, 0.0556], ["N", 0.8333, 0.6667, 0.0556], ["N", 0.8333, 0.1667, 0.0556], ["Ga", 0.0, 0.5, 0.0892], ["Ga", 0.1667, 0.8333, 0.0892], ["Ga", 0.0, 0.0, 0.0892], ["Ga", 0.1667, 0.3333, 0.0892], ["Ga", 0.3333, 0.6667, 0.0892], ["Ga", 0.3333, 0.1667, 0.0892], ["Ga", 0.5, 0.5, 0.0892], ["Ga", 0.6667, 0.8333, 0.0892], ["Ga", 0.5, 0.0, 0.0892], ["Ga", 0.6667, 0.3333, 0.0892], ["Ga", 0.8333, 0.6667, 0.0892], ["Ga", 0.8333, 0.1667, 0.0892], ["N", 0.1667, 0.6667, 0.1002], ["N", 0.3333, 1.0, 0.1002], ["N", 0.1667, 0.1667, 0.1002], ["N", 0.3333, 0.5, 0.1002], ["N", 0.5, 0.8333, 0.1002], ["N", 0.5, 0.3333, 0.1002], ["N", 0.6667, 0.6667, 0.1002], ["N", 0.8333, 1.0, 0.1002], ["N", 0.6667, 0.1667, 0.1002], ["N", 0.8333, 0.5, 0.1002], ["N", 0.0, 0.8333, 0.1002], ["N", 1.0, 0.3333, 0.1002], ["Ga", 0.1667, 0.6667, 0.1338], ["Ga", 0.3333, 1.0, 0.1338], ["Ga", 0.1667, 0.1667, 0.1338], ["Ga", 0.3333, 0.5, 0.1338], ["Ga", 0.5, 0.8333, 0.1338], ["Ga", 0.5, 0.3333, 0.1338], ["Ga", 0.6667, 0.6667, 0.1338], ["Ga", 0.8333, 1.0, 0.1338], ["Ga", 0.6667, 0.1667, 0.1338], ["Ga", 0.8333, 0.5, 0.1338], ["Ga", 0.0, 0.8333, 0.1338], ["Ga", 1.0, 0.3333, 0.1338], ["N", 0.0, 0.5, 0.1448], ["N", 0.1667, 0.8333, 0.1448], ["N", 0.0, 0.0, 0.1448], ["N", 0.1667, 0.3333, 0.1448], ["N", 0.3333, 0.6667, 0.1448], ["N", 0.3333, 0.1667, 0.1448], ["N", 0.5, 0.5, 0.1448], ["N", 0.6667, 0.8333, 0.1448], ["N", 0.5, 0.0, 0.1448], ["N", 0.6667, 0.3333, 0.1448], ["N", 0.8333, 0.6667, 0.1448], ["N", 0.8333, 0.1667, 0.1448], ["Ga", 0.0, 0.5, 0.1784], ["Ga", 0.1667, 0.8333, 0.1784], ["Ga", 0.0, 0.0, 0.1784], ["Ga", 0.1667, 0.3333, 0.1784], ["Ga", 0.3333, 0.6667, 0.1784], ["Ga", 0.3333, 0.1667, 0.1784], ["Ga", 0.5, 0.5, 0.1784], ["Ga", 0.6667, 0.8333, 0.1784], ["Ga", 0.5, 0.0, 0.1784], ["Ga", 0.6667, 0.3333, 0.1784], ["Ga", 0.8333, 0.6667, 0.1784], ["Ga", 0.8333, 0.1667, 0.1784], ["N", 0.1667, 0.6667, 0.1894], ["N", 0.3333, 1.0, 0.1894], ["N", 0.1667, 0.1667, 0.1894], ["N", 0.3333, 0.5, 0.1894], ["N", 0.5, 0.8333, 0.1894], ["N", 0.5, 0.3333, 0.1894], ["N", 0.6667, 0.6667, 0.1894], ["N", 0.8333, 1.0, 0.1894], ["N", 0.6667, 0.1667, 0.1894], ["N", 0.8333, 0.5, 0.1894], ["N", 0.0, 0.8333, 0.1894], ["N", 1.0, 0.3333, 0.1894], ["H", 0.3333, 1.0, 0.2069], ["H", 0.1667, 0.1667, 0.2069], ["H", 0.3333, 0.5, 0.2069], ["H", 0.5, 0.8333, 0.2069], ["H", 0.6667, 0.6667, 0.2069], ["H", 0.6667, 0.1667, 0.2069], ["H", 0.8333, 0.5, 0.2069], ["H", 0.0, 0.8333, 0.2069], ["H", 1.0, 0.3333, 0.2069], ["O", 0.4326, 0.7189, 0.5132], ["O", 0.4586, 0.4099, 0.6513], ["O", 0.9061, 0.6312, 0.7388], ["O", 0.5134, 0.5274, 0.9281], ["O", 0.8333, 0.9385, 0.7091], ["Ca", 0.8255, 0.1336, 0.7144], ["Ca", 0.3486, 0.866, 0.622], ["Ca", 0.4324, 0.9652, 0.9053], ["O", 0.2394, 0.9726, 0.6042], ["Ca", 0.2468, 0.2902, 0.5305], ["Ca", 0.6885, 0.5203, 0.623], ["O", 0.0561, 0.2423, 0.6987], ["Ca", 0.5668, 0.3008, 0.6719], ["Ca", 0.1052, 0.4417, 0.7207], ["O", 0.1474, 0.426, 0.6507], ["Ca", 0.1156, 0.7883, 0.7628], ["O", 0.1573, 0.6271, 0.7448], ["Ca", 0.8041, 0.4299, 0.7138], ["O", 0.913, 0.6029, 0.9167], ["O", 0.9004, 0.9669, 0.6051], ["O", 0.2086, 0.9561, 0.7359], ["O", 0.6507, 0.1838, 0.6989], ["Ca", 0.1291, 0.0781, 0.5777], ["Ca", 0.9583, 0.8213, 0.9092], ["O", 0.7972, 0.0857, 0.6541], ["O", 0.337, 0.8686, 0.6911], ["O", 0.4757, 0.7443, 0.6545], ["O", 0.3016, 0.1279, 0.9681], ["O", 0.7924, 0.8339, 0.9283], ["O", 0.1171, 0.0791, 0.6493], ["Ca", 0.9037, 0.9623, 0.6703], ["Ca", 0.5712, 0.9515, 0.5336], ["Ca", 0.0193, 0.1853, 0.6239], ["Ca", 0.7937, 0.0778, 0.5797], ["O", 0.0126, 0.8544, 0.5599], ["Ca", 0.2279, 0.619, 0.5323], ["Ca", 0.679, 0.8525, 0.6251], ["O", 0.2551, 0.7679, 0.9749], ["Ca", 0.2313, 0.966, 0.6675], ["Ca", 0.8993, 0.293, 0.5325], ["O", 0.0233, 0.5312, 0.6925], ["Ca", 0.935, 0.3249, 0.6681], ["O", 0.0103, 0.1837, 0.5594], ["Ca", 0.1135, 0.6326, 0.8993], ["Ca", 0.4628, 0.4153, 0.5778], ["Ca", 0.8986, 0.6213, 0.5321], ["Ca", 0.6761, 0.9292, 0.9469], ["O", 0.0127, 0.5178, 0.5566], ["Ca", 0.6875, 0.1958, 0.6251], ["Ca", 0.7127, 0.6369, 0.9502], ["O", 0.3203, 0.1623, 0.6926], ["Ca", 0.8224, 0.7339, 0.7153], ["Ca", 0.108, 0.0511, 0.713], ["O", 0.0211, 0.845, 0.6914], ["Ca", 0.9115, 0.637, 0.6678], ["O", 0.3508, 0.8525, 0.5599], ["Ca", 0.8874, 0.9554, 0.5336], ["Ca", 0.9819, 0.6632, 0.8314], ["O", 0.3468, 0.522, 0.5595], ["Ca", 0.9564, 0.4986, 0.7631], ["Ca", 0.6894, 0.2367, 0.9527], ["O", 0.5879, 0.7395, 0.9699], ["O", 0.3525, 0.1922, 0.5604], ["O", 0.5057, 0.8252, 0.9183], ["Ca", 0.5581, 0.9791, 0.6706], ["O", 0.5056, 0.1537, 0.9274], ["O", 0.7938, 0.7164, 0.8808], ["Ca", 0.576, 0.6413, 0.5329], ["Ca", 0.044, 0.6383, 0.9494], ["O", 0.798, 0.7264, 0.5131], ["Ca", 0.4115, 0.0598, 0.7142], ["O", 0.2386, 0.3013, 0.6047], ["O", 0.6871, 0.5275, 0.5594], ["O", 0.906, 0.6355, 0.6041], ["O", 0.8395, 0.1465, 0.9646], ["Ca", 0.0157, 0.8593, 0.623], ["Ca", 0.1275, 0.4021, 0.578], ["O", 0.1236, 0.752, 0.5135], ["O", 0.9108, 0.3008, 0.6051], ["Ca", 0.4356, 0.3088, 0.9444], ["Ca", 0.4526, 0.737, 0.5792], ["Ca", 0.7862, 0.4051, 0.5772], ["O", 0.6277, 0.3837, 0.969], ["O", 0.2075, 0.8534, 0.9163], ["O", 0.1343, 0.3951, 0.5129], ["O", 0.7057, 0.539, 0.6922], ["O", 0.5415, 0.0204, 0.9678], ["Ca", 0.3474, 0.5182, 0.625], ["Ca", 0.5885, 0.6211, 0.6683], ["Ca", 0.5452, 0.2823, 0.5296], ["O", 0.0678, 0.0335, 0.5131], ["O", 0.6852, 0.1839, 0.5599], ["O", 0.9088, 0.7037, 0.9701], ["O", 0.4644, 0.0863, 0.6485], ["Ca", 0.4641, 0.0796, 0.5774], ["O", 0.7656, 0.3829, 0.5129], ["Ca", 0.7946, 0.7422, 0.5788], ["O", 0.5746, 0.9671, 0.6057], ["Ca", 0.2426, 0.6596, 0.6677], ["Ca", 0.3377, 0.9704, 0.9514], ["O", 0.7937, 0.7481, 0.6494], ["Ca", 0.6245, 0.7171, 0.9029], ["Ca", 0.2322, 0.282, 0.6707], ["O", 0.4781, 0.0435, 0.5135], ["O", 0.1313, 0.7485, 0.6466], ["O", 0.0162, 0.6533, 0.7955], ["Ca", 0.1304, 0.747, 0.7137], ["O", 0.2357, 0.3862, 0.968], ["O", 0.5777, 0.3055, 0.6042], ["Ca", 0.2368, 0.9737, 0.5296], ["O", 0.949, 0.4413, 0.9694], ["O", 0.8974, 0.3271, 0.737], ["Ca", 0.0441, 0.3367, 0.9494], ["O", 0.2449, 0.6385, 0.6048], ["Ca", 0.3571, 0.1947, 0.6231], ["Ca", 0.3762, 0.6105, 0.9423], ["Ca", 0.7993, 0.5292, 0.8847], ["O", 0.4795, 0.4517, 0.514], ["O", 0.7996, 0.4123, 0.6492], ["O", 0.3389, 0.1791, 0.5125], ["O", 0.7931, 0.0866, 0.5137], ["O", 0.9913, 0.5812, 0.8643], ["O", 0.5718, 0.6322, 0.6055], ["Ca", 0.0216, 0.5296, 0.6221], ["O", 0.6788, 0.8499, 0.5579], ["Ca", 0.1279, 0.7494, 0.5766], ["O", 0.1556, 0.5302, 0.9284]]}, "structure_after_r2scan": {"lattice_angstrom": [[9.567, 5.524, 0.0], [-9.567, 5.524, 0.0], [0.0, 0.0, 58.228]], "sites_fractional": [["Ga", 0.9999, 0.5002, 0.4776], ["Ga", 0.156, 0.8152, 0.483], ["Ga", 0.0158, 0.0078, 0.4833], ["Ga", 0.1587, 0.3441, 0.4829], ["Ga", 0.3537, 0.6737, 0.4834], ["Ga", 0.3332, 0.167, 0.4818], ["Ga", 0.4916, 0.4845, 0.4832], ["Ga", 0.6667, 0.8337, 0.477], ["Ga", 0.4924, 0.0087, 0.4833], ["Ga", 0.685, 0.3415, 0.483], ["Ga", 0.8265, 0.6813, 0.4834], ["Ga", 0.8193, 0.1464, 0.4834], ["N", 0.1759, 0.6608, 0.4711], ["N", 0.3198, 0.9909, 0.471], ["N", 0.1706, 0.1805, 0.471], ["N", 0.3336, 0.5005, 0.4713], ["N", 0.5051, 0.8456, 0.4706], ["N", 0.5096, 0.3298, 0.471], ["N", 0.6547, 0.6601, 0.4705], ["N", 0.8403, 0.9955, 0.4706], ["N", 0.6664, 0.1667, 0.4713], ["N", 0.8396, 0.516, 0.4711], ["N", 0.0, 0.8341, 0.4713], ["N", 0.9843, 0.3243, 0.471], ["Ga", 0.1696, 0.6677, 0.4372], ["Ga", 0.3312, 0.9987, 0.4378], ["Ga", 0.1675, 0.1689, 0.4378], ["Ga", 0.3335, 0.4999, 0.4379], ["Ga", 0.4992, 0.8354, 0.437], ["Ga", 0.5014, 0.3326, 0.4378], ["Ga", 0.6648, 0.664, 0.437], ["Ga", 0.8362, 0.001, 0.437], ["Ga", 0.6664, 0.1666, 0.438], ["Ga", 0.8325, 0.5021, 0.4372], ["Ga", 0.0003, 0.8337, 0.4379], ["Ga", 0.9981, 0.3305, 0.4372], ["N", 0.0, 0.5, 0.4263], ["N", 0.1667, 0.8333, 0.4263], ["N", 0.0, 0.0, 0.4263], ["N", 0.1667, 0.3333, 0.4263], ["N", 0.3333, 0.6667, 0.4263], ["N", 0.3333, 0.1667, 0.4263], ["N", 0.5, 0.5, 0.4263], ["N", 0.6667, 0.8333, 0.4263], ["N", 0.5, 0.0, 0.4263], ["N", 0.6667, 0.3333, 0.4263], ["N", 0.8333, 0.6667, 0.4263], ["N", 0.8333, 0.1667, 0.4263], ["Ga", 0.0, 0.5, 0.3926], ["Ga", 0.1667, 0.8333, 0.3926], ["Ga", 0.0, 0.0, 0.3926], ["Ga", 0.1667, 0.3333, 0.3926], ["Ga", 0.3333, 0.6667, 0.3926], ["Ga", 0.3333, 0.1667, 0.3926], ["Ga", 0.5, 0.5, 0.3926], ["Ga", 0.6667, 0.8333, 0.3926], ["Ga", 0.5, 0.0, 0.3926], ["Ga", 0.6667, 0.3333, 0.3926], ["Ga", 0.8333, 0.6667, 0.3926], ["Ga", 0.8333, 0.1667, 0.3926], ["N", 0.1667, 0.6667, 0.3817], ["N", 0.3333, 1.0, 0.3817], ["N", 0.1667, 0.1667, 0.3817], ["N", 0.3333, 0.5, 0.3817], ["N", 0.5, 0.8333, 0.3817], ["N", 0.5, 0.3333, 0.3817], ["N", 0.6667, 0.6667, 0.3817], ["N", 0.8333, 1.0, 0.3817], ["N", 0.6667, 0.1667, 0.3817], ["N", 0.8333, 0.5, 0.3817], ["N", 0.0, 0.8333, 0.3817], ["N", 1.0, 0.3333, 0.3817], ["Ga", 0.1667, 0.6667, 0.348], ["Ga", 0.3333, 1.0, 0.348], ["Ga", 0.1667, 0.1667, 0.348], ["Ga", 0.3333, 0.5, 0.348], ["Ga", 0.5, 0.8333, 0.348], ["Ga", 0.5, 0.3333, 0.348], ["Ga", 0.6667, 0.6667, 0.348], ["Ga", 0.8333, 1.0, 0.348], ["Ga", 0.6667, 0.1667, 0.348], ["Ga", 0.8333, 0.5, 0.348], ["Ga", 0.0, 0.8333, 0.348], ["Ga", 1.0, 0.3333, 0.348], ["N", 0.0, 0.5, 0.3371], ["N", 0.1667, 0.8333, 0.3371], ["N", 0.0, 0.0, 0.3371], ["N", 0.1667, 0.3333, 0.3371], ["N", 0.3333, 0.6667, 0.3371], ["N", 0.3333, 0.1667, 0.3371], ["N", 0.5, 0.5, 0.3371], ["N", 0.6667, 0.8333, 0.3371], ["N", 0.5, 0.0, 0.3371], ["N", 0.6667, 0.3333, 0.3371], ["N", 0.8333, 0.6667, 0.3371], ["N", 0.8333, 0.1667, 0.3371], ["Ga", 0.0, 0.5, 0.3034], ["Ga", 0.1667, 0.8333, 0.3034], ["Ga", 0.0, 0.0, 0.3034], ["Ga", 0.1667, 0.3333, 0.3034], ["Ga", 0.3333, 0.6667, 0.3034], ["Ga", 0.3333, 0.1667, 0.3034], ["Ga", 0.5, 0.5, 0.3034], ["Ga", 0.6667, 0.8333, 0.3034], ["Ga", 0.5, 0.0, 0.3034], ["Ga", 0.6667, 0.3333, 0.3034], ["Ga", 0.8333, 0.6667, 0.3034], ["Ga", 0.8333, 0.1667, 0.3034], ["N", 0.1667, 0.6667, 0.2924], ["N", 0.3333, 1.0, 0.2924], ["N", 0.1667, 0.1667, 0.2924], ["N", 0.3333, 0.5, 0.2924], ["N", 0.5, 0.8333, 0.2924], ["N", 0.5, 0.3333, 0.2924], ["N", 0.6667, 0.6667, 0.2924], ["N", 0.8333, 1.0, 0.2924], ["N", 0.6667, 0.1667, 0.2924], ["N", 0.8333, 0.5, 0.2924], ["N", 0.0, 0.8333, 0.2924], ["N", 1.0, 0.3333, 0.2924], ["H", 0.3333, 1.0, 0.2749], ["H", 0.1667, 0.1667, 0.2749], ["H", 0.3333, 0.5, 0.2749], ["H", 0.5, 0.8333, 0.2749], ["H", 0.6667, 0.6667, 0.2749], ["H", 0.6667, 0.1667, 0.2749], ["H", 0.8333, 0.5, 0.2749], ["H", 0.0, 0.8333, 0.2749], ["H", 1.0, 0.3333, 0.2749], ["Ga", 0.9872, 0.4848, 0.9997], ["Ga", 0.1753, 0.8244, 0.0003], ["Ga", 0.0005, 0.9998, 0.0048], ["Ga", 0.1801, 0.3441, 0.998], ["Ga", 0.3233, 0.681, 0.0005], ["Ga", 0.3278, 0.1595, 0.9983], ["Ga", 0.5005, 0.5039, 0.0043], ["Ga", 0.6521, 0.8154, 0.9988], ["Ga", 0.5093, 0.0061, 0.9984], ["Ga", 0.6616, 0.3477, 0.9989], ["Ga", 0.8503, 0.6717, 0.9996], ["Ga", 0.8365, 0.1652, 0.9963], ["N", 0.151, 0.6513, 0.013], ["N", 0.338, 0.9989, 0.0105], ["N", 0.1673, 0.1704, 0.0104], ["N", 0.3382, 0.515, 0.0109], ["N", 0.4986, 0.8357, 0.0109], ["N", 0.489, 0.3305, 0.0113], ["N", 0.6753, 0.6645, 0.0111], ["N", 0.8255, 0.9908, 0.0091], ["N", 0.6745, 0.1789, 0.0091], ["N", 0.831, 0.5, 0.0117], ["N", 0.0135, 0.84, 0.0117], ["N", 0.0036, 0.3251, 0.01], ["Ga", 0.1642, 0.6642, 0.0455], ["Ga", 0.3345, 1.0, 0.044], ["Ga", 0.1688, 0.1692, 0.0445], ["Ga", 0.3324, 0.502, 0.0448], ["Ga", 0.4994, 0.8341, 0.0444], ["Ga", 0.499, 0.3315, 0.0448], ["Ga", 0.6693, 0.6676, 0.0448], ["Ga", 0.8304, 0.9996, 0.0441], ["Ga", 0.6684, 0.1691, 0.0432], ["Ga", 0.8332, 0.4996, 0.0445], ["Ga", 0.002, 0.8328, 0.0452], ["Ga", 0.0003, 0.332, 0.0436], ["N", 0.0, 0.5, 0.0556], ["N", 0.1667, 0.8333, 0.0556], ["N", 0.0, 0.0, 0.0556], ["N", 0.1667, 0.3333, 0.0556], ["N", 0.3333, 0.6667, 0.0556], ["N", 0.3333, 0.1667, 0.0556], ["N", 0.5, 0.5, 0.0556], ["N", 0.6667, 0.8333, 0.0556], ["N", 0.5, 0.0, 0.0556], ["N", 0.6667, 0.3333, 0.0556], ["N", 0.8333, 0.6667, 0.0556], ["N", 0.8333, 0.1667, 0.0556], ["Ga", 0.0, 0.5, 0.0892], ["Ga", 0.1667, 0.8333, 0.0892], ["Ga", 0.0, 0.0, 0.0892], ["Ga", 0.1667, 0.3333, 0.0892], ["Ga", 0.3333, 0.6667, 0.0892], ["Ga", 0.3333, 0.1667, 0.0892], ["Ga", 0.5, 0.5, 0.0892], ["Ga", 0.6667, 0.8333, 0.0892], ["Ga", 0.5, 0.0, 0.0892], ["Ga", 0.6667, 0.3333, 0.0892], ["Ga", 0.8333, 0.6667, 0.0892], ["Ga", 0.8333, 0.1667, 0.0892], ["N", 0.1667, 0.6667, 0.1002], ["N", 0.3333, 1.0, 0.1002], ["N", 0.1667, 0.1667, 0.1002], ["N", 0.3333, 0.5, 0.1002], ["N", 0.5, 0.8333, 0.1002], ["N", 0.5, 0.3333, 0.1002], ["N", 0.6667, 0.6667, 0.1002], ["N", 0.8333, 1.0, 0.1002], ["N", 0.6667, 0.1667, 0.1002], ["N", 0.8333, 0.5, 0.1002], ["N", 0.0, 0.8333, 0.1002], ["N", 1.0, 0.3333, 0.1002], ["Ga", 0.1667, 0.6667, 0.1338], ["Ga", 0.3333, 1.0, 0.1338], ["Ga", 0.1667, 0.1667, 0.1338], ["Ga", 0.3333, 0.5, 0.1338], ["Ga", 0.5, 0.8333, 0.1338], ["Ga", 0.5, 0.3333, 0.1338], ["Ga", 0.6667, 0.6667, 0.1338], ["Ga", 0.8333, 1.0, 0.1338], ["Ga", 0.6667, 0.1667, 0.1338], ["Ga", 0.8333, 0.5, 0.1338], ["Ga", 0.0, 0.8333, 0.1338], ["Ga", 1.0, 0.3333, 0.1338], ["N", 0.0, 0.5, 0.1448], ["N", 0.1667, 0.8333, 0.1448], ["N", 0.0, 0.0, 0.1448], ["N", 0.1667, 0.3333, 0.1448], ["N", 0.3333, 0.6667, 0.1448], ["N", 0.3333, 0.1667, 0.1448], ["N", 0.5, 0.5, 0.1448], ["N", 0.6667, 0.8333, 0.1448], ["N", 0.5, 0.0, 0.1448], ["N", 0.6667, 0.3333, 0.1448], ["N", 0.8333, 0.6667, 0.1448], ["N", 0.8333, 0.1667, 0.1448], ["Ga", 0.0, 0.5, 0.1784], ["Ga", 0.1667, 0.8333, 0.1784], ["Ga", 0.0, 0.0, 0.1784], ["Ga", 0.1667, 0.3333, 0.1784], ["Ga", 0.3333, 0.6667, 0.1784], ["Ga", 0.3333, 0.1667, 0.1784], ["Ga", 0.5, 0.5, 0.1784], ["Ga", 0.6667, 0.8333, 0.1784], ["Ga", 0.5, 0.0, 0.1784], ["Ga", 0.6667, 0.3333, 0.1784], ["Ga", 0.8333, 0.6667, 0.1784], ["Ga", 0.8333, 0.1667, 0.1784], ["N", 0.1667, 0.6667, 0.1894], ["N", 0.3333, 1.0, 0.1894], ["N", 0.1667, 0.1667, 0.1894], ["N", 0.3333, 0.5, 0.1894], ["N", 0.5, 0.8333, 0.1894], ["N", 0.5, 0.3333, 0.1894], ["N", 0.6667, 0.6667, 0.1894], ["N", 0.8333, 1.0, 0.1894], ["N", 0.6667, 0.1667, 0.1894], ["N", 0.8333, 0.5, 0.1894], ["N", 0.0, 0.8333, 0.1894], ["N", 1.0, 0.3333, 0.1894], ["H", 0.3333, 1.0, 0.2069], ["H", 0.1667, 0.1667, 0.2069], ["H", 0.3333, 0.5, 0.2069], ["H", 0.5, 0.8333, 0.2069], ["H", 0.6667, 0.6667, 0.2069], ["H", 0.6667, 0.1667, 0.2069], ["H", 0.8333, 0.5, 0.2069], ["H", 0.0, 0.8333, 0.2069], ["H", 1.0, 0.3333, 0.2069], ["O", 0.4241, 0.7089, 0.5135], ["O", 0.4378, 0.3848, 0.6525], ["O", 0.8863, 0.6074, 0.7401], ["O", 0.5161, 0.5289, 0.9277], ["O", 0.8172, 0.9167, 0.7108], ["Ca", 0.805, 0.1085, 0.7163], ["Ca", 0.3288, 0.8433, 0.6232], ["Ca", 0.4367, 0.9673, 0.9055], ["O", 0.2191, 0.9492, 0.605], ["Ca", 0.228, 0.2674, 0.5303], ["Ca", 0.6684, 0.4972, 0.624], ["O", 0.0343, 0.2195, 0.6998], ["Ca", 0.5461, 0.2756, 0.673], ["Ca", 0.0831, 0.417, 0.7223], ["O", 0.1239, 0.3999, 0.6514], ["Ca", 0.0982, 0.765, 0.7642], ["O", 0.1367, 0.6022, 0.7461], ["Ca", 0.783, 0.406, 0.7153], ["O", 0.9154, 0.6074, 0.9175], ["O", 0.8826, 0.9451, 0.6059], ["O", 0.1883, 0.931, 0.737], ["O", 0.63, 0.1587, 0.7], ["Ca", 0.1113, 0.0568, 0.5786], ["Ca", 0.961, 0.8245, 0.9093], ["O", 0.7749, 0.0581, 0.6551], ["O", 0.3147, 0.8432, 0.6923], ["O", 0.4536, 0.7187, 0.6557], ["O", 0.3081, 0.133, 0.9676], ["O", 0.7946, 0.8358, 0.9282], ["O", 0.0968, 0.0553, 0.6506], ["Ca", 0.8836, 0.9379, 0.6717], ["Ca", 0.5606, 0.9389, 0.5342], ["Ca", 0.0012, 0.1644, 0.6249], ["Ca", 0.7783, 0.0587, 0.5805], ["O", 0.9928, 0.8312, 0.5605], ["Ca", 0.2198, 0.6059, 0.533], ["Ca", 0.661, 0.8317, 0.6264], ["O", 0.2518, 0.7727, 0.9744], ["Ca", 0.2096, 0.9408, 0.6689], ["Ca", 0.8847, 0.2787, 0.5332], ["O", 0.0016, 0.5059, 0.694], ["Ca", 0.9128, 0.299, 0.6696], ["O", 0.9953, 0.1652, 0.5601], ["Ca", 0.1132, 0.6332, 0.8999], ["Ca", 0.443, 0.3937, 0.5788], ["Ca", 0.8909, 0.6141, 0.5328], ["Ca", 0.6803, 0.9305, 0.947], ["O", 0.9992, 0.5015, 0.5573], ["Ca", 0.6677, 0.173, 0.6261], ["Ca", 0.7165, 0.6392, 0.9501], ["O", 0.2976, 0.1359, 0.6939], ["Ca", 0.8029, 0.7108, 0.7171], ["Ca", 0.0857, 0.0249, 0.7146], ["O", 0.9997, 0.8196, 0.6928], ["Ca", 0.8898, 0.6122, 0.6691], ["O", 0.336, 0.8353, 0.5605], ["Ca", 0.8764, 0.9406, 0.5341], ["Ca", 0.9779, 0.6403, 0.8323], ["O", 0.3333, 0.5067, 0.5602], ["Ca", 0.9353, 0.475, 0.7647], ["Ca", 0.6911, 0.2363, 0.9531], ["O", 0.5922, 0.74, 0.9698], ["O", 0.3339, 0.1701, 0.5607], ["O", 0.51, 0.8282, 0.9181], ["Ca", 0.5367, 0.9547, 0.6718], ["O", 0.5132, 0.1585, 0.9265], ["O", 0.7933, 0.7138, 0.8816], ["Ca", 0.5608, 0.6255, 0.5338], ["Ca", 0.0459, 0.6421, 0.95], ["O", 0.7909, 0.718, 0.5134], ["Ca", 0.3901, 0.0341, 0.7154], ["O", 0.2212, 0.2797, 0.6054], ["O", 0.6666, 0.5057, 0.56], ["O", 0.8855, 0.6111, 0.6049], ["O", 0.8426, 0.1484, 0.9645], ["Ca", 0.995, 0.8351, 0.624], ["Ca", 0.1126, 0.3846, 0.5786], ["O", 0.1156, 0.7439, 0.5133], ["O", 0.8912, 0.2782, 0.606], ["Ca", 0.4432, 0.3119, 0.944], ["Ca", 0.4383, 0.7202, 0.5803], ["Ca", 0.7708, 0.3879, 0.5781], ["O", 0.6316, 0.3856, 0.9687], ["O", 0.2123, 0.858, 0.915], ["O", 0.1269, 0.3846, 0.5131], ["O", 0.6855, 0.5171, 0.6936], ["O", 0.542, 0.019, 0.9675], ["Ca", 0.3278, 0.4957, 0.6262], ["Ca", 0.5682, 0.5969, 0.6692], ["Ca", 0.5371, 0.2758, 0.5302], ["O", 0.0593, 0.0301, 0.5137], ["O", 0.6712, 0.1665, 0.5605], ["O", 0.9101, 0.7069, 0.9702], ["O", 0.4432, 0.0616, 0.6496], ["Ca", 0.4485, 0.0614, 0.5784], ["O", 0.7562, 0.3739, 0.5133], ["Ca", 0.7758, 0.7223, 0.5797], ["O", 0.5553, 0.9448, 0.6065], ["Ca", 0.2205, 0.6338, 0.669], ["Ca", 0.3394, 0.9719, 0.9512], ["O", 0.7738, 0.7241, 0.6505], ["Ca", 0.6264, 0.7193, 0.903], ["Ca", 0.2111, 0.2571, 0.672], ["O", 0.4692, 0.03, 0.5137], ["O", 0.1098, 0.7234, 0.6478], ["O", 0.9997, 0.6301, 0.7958], ["Ca", 0.1087, 0.7214, 0.7151], ["O", 0.2379, 0.3905, 0.968], ["O", 0.5572, 0.2813, 0.605], ["Ca", 0.2344, 0.9638, 0.5301], ["O", 0.9511, 0.4441, 0.9693], ["O", 0.8758, 0.3032, 0.7384], ["Ca", 0.0466, 0.3411, 0.9496], ["O", 0.2258, 0.6159, 0.6056], ["Ca", 0.3371, 0.1714, 0.6243], ["Ca", 0.3783, 0.611, 0.9424], ["Ca", 0.7944, 0.525, 0.8867], ["O", 0.4707, 0.4417, 0.5137], ["O", 0.7767, 0.387, 0.6505], ["O", 0.333, 0.1682, 0.5125], ["O", 0.7829, 0.0754, 0.5135], ["O", 0.9811, 0.5673, 0.8659], ["O", 0.5531, 0.6108, 0.6064], ["Ca", 0.0024, 0.5059, 0.6232], ["O", 0.6652, 0.8337, 0.5588], ["Ca", 0.1124, 0.7302, 0.5777], ["O", 0.1589, 0.5332, 0.9285]]}, "definitions": "The barrier for holes is the channel's valence edge less the insulator's, and that for electrons is the insulator's conduction edge less the channel's. By our own rule, the glass's valence edge passes over one filled level for every 20 anions, which in oxides usually puts it 0.2 to 0.7 eV under the highest, and with nitrogen can put it further. Its conduction edge passes over up to as many empty levels that are spread over fewer than ten atoms.", "notes_on_the_results": {"caveats": ["Half or more of this design's stacks partly crystallised, so its mean barriers aren't those of a wholly amorphous insulator."]}, "run_times": ["r²SCAN and HSE06 on the channel's crystal (4 atoms): 11 s on 16 vCPUs (Intel Xeon).", "melt, quench and vibrations of the glass with PET-MAD, 6 runs (112 atoms): 1,870 to 2,284 s each on 4 vCPUs (AMD EPYC).", "r²SCAN relaxation of the glass in the DFT code, 6 runs (112 atoms): 133 to 741 s each on 16 vCPUs (AMD EPYC).", "levels of the glass in the DFT code, once with HSE06 and twice with dielectric-dependent PBE0, 6 runs (112 atoms): 326 to 710 s each on 16 vCPUs (AMD EPYC, Intel Xeon).", "melt and quench of the insulator on the channel with PET-MAD, 10 runs (295 atoms): 620 to 1,533 s each on 16 vCPUs (AMD EPYC, Intel Xeon).", "r²SCAN relaxation of the stack in the DFT code, 10 runs (385 atoms): 475 to 1,328 s each on 16 vCPUs (AMD EPYC, Intel Xeon)."]}